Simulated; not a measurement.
{"formula": "Zr4MnZn3", "space_group": "P4/mmm", "property": "magnetic ordering temperature, exchange couplings and magnons", "method": {"name": "r²SCAN linear response, with a classical Monte Carlo", "program": "The DFT code and UppASD 6.0.2"}, "notes": ["The spins are turned slightly, with all the electrons free to relax, and the energy is mapped on E = −Σ J e·e over pairs of unit vectors, so a positive J favours parallel spins.", "The model leaves out anisotropy, which can hold a collinear order against a small gain.", "The Curie–Weiss temperature is much rougher than an ordering temperature, and can have the wrong sign where couplings compete.", "A coupling's neighbours are the number of such pairs that an atom of its first site has, on average.", "An element's sites are numbered as they come in the structure.", "The remaining notes are on the crystal's structure and ground state.", "r²SCAN can give a metal moments that are too large, or that the real one lacks, and can choose the wrong order."], "caution": "Some of these results are doubtful; see the notes after them.", "structure": {"cell": {"a": 3.313, "c": 13.476}, "sites": [["Zr", "2g", 0, 0, 0.1258], ["Zr", "2g", 0, 0, 0.3759], ["Mn", "1c", 0.5, 0.5, 0], ["Zn", "1d", 0.5, 0.5, 0.5], ["Zn", "2h", 0.5, 0.5, 0.2524]], "relaxed_in": "r²SCAN", "starting_structure": "a calculated one from the Alexandria database"}, "values": {"curie_temperature_K": null, "mean_field_temperature_K": 1390, "curie_weiss_temperature_K": 1380, "model_keeps_the_order": false, "magnon_bandwidth_meV": null, "mean_spins_with_what_they_induce_μB": {"Mn": 1.8}, "chief_couplings": [{"pair": "Mn–Mn", "distance_Å": 3.31, "neighbours": 4, "J_meV": 69.8}, {"pair": "Mn–Mn", "distance_Å": 4.69, "neighbours": 4, "J_meV": 7.2}, {"pair": "Mn–Mn", "distance_Å": 6.63, "neighbours": 4, "J_meV": 10.6}, {"pair": "Mn–Mn", "distance_Å": 16.41, "neighbours": 8, "J_meV": -0.09}]}, "ground_state": {"method": "r²SCAN", "program": "dft", "energy_above_hull_meV_per_atom": 39, "magnetic_order": "ferromagnetic", "kind_of_order_is_decided_in_this_method": false}, "notes_on_the_results": {"notes": ["In this calculation it is a metal. The moment on Zr1 (0.61 μB) counts as induced, and not as a spin. Induced moments are by Hirshfeld's partitioning.", "All of one atom's couplings add up to: Mn +356 meV. The model fades them out between 12 and 24 Å, and each sum is of the faded ones, though the chief couplings are given whole.", "Cooled in UppASD, the model ends in another collinear order, 1.1 meV per spin below this order. That gain is 0.6% of the cooled state's energy. In that state the Mn–Mn pairs at 15.38 Å that are parallel in this order have a mean cosine of −1.00, and the Mn–Mn pairs at 16.41 Å that are parallel in this order have a mean cosine of −1.00.", "In a classical Monte Carlo (UppASD) the cooled state orders at 777 K, against 1390 K in mean field. Since that state isn't the collinear order that was calculated, only the mean-field figure, which is nearly the same for both, is given as a value. In one direction its order has next to no stiffness, since its layers or chains are hardly coupled or since couplings cancel, and a lone layer or chain of such spins never quite orders. So the Monte Carlo's figure is only an estimate: the temperature at which the order spreads across the finite sample that was simulated, or across one of its layers. Whether and where the real crystal orders would depend on its anisotropy and on quantum fluctuations, which are left out.", "The response is on a k-mesh of 648 points, with a smearing of 0.1 eV.", "A metal's distant couplings converge slowly. In our test on 142 metals of up to 16 atoms, by the force theorem, a k-mesh 1.5 times as fine, with the couplings faded out by 36 Å, changed the mean-field temperature by a median 1%. It changed those stiffnesses and magnon speeds that we would give as values by a median 3%, and one in ten by over 14%, and it reversed the order's stability against small turns in 9 of the metals.", "The remaining notes are on the crystal's structure and ground state.", "The magnetic order is undecided, since the lowest states are too close to rank with confidence."]}, "run_times": {"this_property": ["r²SCAN single point (8 atoms, 98 k-points, spin-polarised, light settings): 10 s on 4 vCPUs (AMD EPYC).", "r²SCAN single point with exchange couplings (8 atoms, 648 k-points, spin-polarised): 5.8 min on 4 vCPUs (Intel Xeon).", "UppASD, classical Heisenberg Monte Carlo temperature scan with the model's ground state (1 spin and 193 couplings per cell, supercells of some thousands of spins): 7.0 min on 2 vCPUs (AMD EPYC).", "Together these used 38 vCPU-minutes."]}}